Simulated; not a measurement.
{"formula": "Cu3Ga3SiSe8", "space_group": "P-4", "property": "point defect", "of": {"defect": "Cr on Cu's site", "site": ["Cu", "1a", 0, 0, 0]}, "method": {"name": "r²SCAN supercell at one k-point, searched from several starting structures in PBEsol, corrected for its size, and set against HSE06's band edges", "program": "VASP 6.6.1, with our DFT code for the band edges and the permittivity, and pydefect 0.10.1 for the correction", "known_error": "Twenty-nine levels of Ti to Cu, nearly all in tetrahedral semiconductors, were 0.2 eV from measured ones on average, but both in gaps of over 3.5 eV were 0.8 too high; formation energies were 0.5 eV off for Schottky and Frenkel pairs, nearly all in halides, and a like calculation of neutral oxygen vacancies was 0.8 eV off."}, "notes": ["Where Cr has a partly filled d or f shell, its levels are less sure, since r²SCAN misplaces such a shell.", "The remaining notes are on the crystal's structure and ground state.", "r²SCAN puts Cu's and Ag's filled d levels too high, so such a compound's gap is typically 0.6 to 1.1 eV too narrow, and can close."], "caution": "Some of these results are doubtful; see the notes after them.", "structure": {"cell": {"a": 5.612, "c": 10.688}, "sites": [["Cu", "1a", 0, 0, 0], ["Cu", "2g", 0, 0.5, 0.2611], ["Ga", "1c", 0.5, 0.5, 0], ["Ga", "2g", 0, 0.5, 0.7418], ["Si", "1b", 0, 0, 0.5], ["Se", "4h", 0.2479, 0.2488, 0.3895], ["Se", "4h", 0.247, 0.7483, 0.1297]], "relaxed_in": "r²SCAN", "starting_structure": "a calculated one from the Materials Project"}, "values": {"host_band_gap_eV": 1.98, "stable_charges": [1, 0], "transition_levels": [{"charges": "+1/0", "above_valence_band_eV": 0.93, "below_conduction_band_eV": 1.05}], "formation_energy_with_fermi_level_at_valence_band_top_eV": {"+2": 0.69, "+1": 0.34, "0": 1.27}, "formation_energy_with_fermi_level_in_mid_gap_eV": 1.27, "growth_for_these_energies": {"favours_the_defect": "most", "chemical_potentials_from_elements_at_0_K_eV": {"Cr": -1.01, "Cu": -0.12}, "in_equilibrium_with": ["the phases into which the crystal would decompose, in its place", "elemental Si", "solid CuGaSe₂ from the Materials Project", "solid SiSe₂ (structure by analogy)", "solid GaSe from the Materials Project", "solid CuGaCr₄Se₈ from the Materials Project"]}, "unpaired_electrons": {"+1": 4, "0": 5}, "capture_of_a_carrier": {"charge_before": 1, "captures": "electron", "zero_phonon_line_eV": 1.05, "relaxation_energy_eV": 0.12, "mean_phonon_energy_meV": null, "huang_rhys_factor": null, "classical_barrier_to_nonradiative_capture_eV": null, "emission_peak_if_radiative_eV": 0.93, "emission_width_at_300_K_eV": 0.18}}, "ground_state": {"method": "r²SCAN", "program": "our DFT code", "energy_above_hull_meV_per_atom": 6, "magnetic_order": "none"}, "notes_on_the_results": {"notes": ["Charges from +3 to −1 were calculated, in a supercell of 60 atoms whose images lie 11.2 Å apart. There, at one mean-value k-point, away from Γ, VASP relaxed 29 defect structures with PBEsol, and then, with r²SCAN, the best at each charge that the defect held. A relaxation stops, often at its first step in the second functional, once it is predicted to gain under 4 meV more in the first or 8 meV in the second, and that gain is counted. One that runs out of steps may have up to 50 meV left. The size correction (after Kumagai and Oba) uses a static permittivity of 10.4 to 11.1 by axis. Of two sites it is on the one that is lowest at a charge of +3, by 0.02 eV in PBEsol. Its other charges were started only there, and on another site its levels may differ.", "Aligned by the mean electrostatic potential, HSE06's valence-band top lies 0.57 eV below r²SCAN's, and its conduction-band bottom 0.20 eV above r²SCAN's, whose gap is 1.21 eV with the supercell's settings. Unless it is said below, a deep level stays put while those edges move, so its depth changes by that edge's shift.", "At a charge of +1, with four unpaired electrons and 91% of the atoms' spin on one Cr, it has 4 Se at 2.51 Å, where Cu had 4 Se at 2.42 Å. At a charge of 0, with five unpaired electrons and 91% of the atoms' spin on one Cr, it has 4 Se at 2.53 Å, where Cu had 4 Se at 2.42 Å.", "These energies put the crystal 6 meV per atom above its competing phases of other formulas, which is within the functional's error, so it is taken as level with them, which narrows the chemical potentials' range or fixes them.", "At a charge of +1 the defect can capture an electron from the conduction-band bottom, which frees 1.05 eV. The atoms then move, by 2.2 amu^½ Å in mass-weighted distance, and give 0.12 eV to phonons, so the emission peaks at 0.93 eV. Of that relaxation, 0.04 eV is the correction for the cell's size, mostly for the ions' polarisation beyond it. The motion and its forces are only those within the cell. They relax too little within the cell for the phonons' energy to be told from noise, but by a classical estimate the band is 0.18 eV wide at half its height at 300 K. As it came, that energy is 22 meV, for a Huang–Rhys factor of 5.4, which is only for information. The two states' parabolas cross 1.8 eV up, which is the classical barrier to capture without light. Any error in HSE06's gap passes into these energies. This isn't the light of a transition within Cr's own d or f shells, which wasn't calculated. With so little relaxation the barrier can't be told from noise either. In our tests in GaN, this method's emission peaks were 0.15 to 0.9 eV too low.", "With the Fermi level at the valence-band top, the formation energy is 5.34 eV at a charge of −1. By these runs that charge is never stable, and in a larger cell the defect may not keep it.", "At a charge of +2, where it isn't stable, the last carriers may be the band's own, which only so small a cell holds near the defect. Only the nearest neighbours are listed, so longer bonds may be left out."]}, "run_times": {"this_property": ["Our DFT code, r²SCAN single point (15 atoms, 36 k-points): 15 s on 4 vCPUs (Intel Xeon).", "Our DFT code, HSE06 single point with band energies (15 atoms, 75 k-points, bands at 2 k-points): 3.5 min on 16 vCPUs (AMD EPYC).", "Our DFT code, r²SCAN single point with band energies (15 atoms, 75 k-points, bands at 4 k-points): 22 s on 4 vCPUs (Intel Xeon).", "Our DFT code, r²SCAN DFPT Γ-point phonons, permittivity and Born charges with their ground state (15 atoms, 64 k-points, 216-point k-mesh for the density and further k-points of its own for the field's response): 3.0 min on 16 vCPUs (Intel Xeon).", "pydefect, finite-size charge corrections, 31 runs: 1 to 4 s each on 4 vCPUs (AMD EPYC), summing to 70 s.", "Its runs, timed or not, include those on the perfect crystal, and any on an element, but not those behind its hull of competing phases."]}}